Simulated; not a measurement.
{"reaction": "PH2(SiMe3) → PH + SiHMe3", "what": "Reductive elimination of H–SiMe3 from (trimethylsilyl)phosphine, in the gas", "ligands": {"SiMe3": "trimethylsilyl"}, "about": "Each species is calculated as one uncharged molecule in vacuum, in its lowest form found, whatever its form in a real solid, liquid or vapour. Molecules are chosen to fill series, and some have never been made.", "series": ["Reductive elimination of H–SiMe3 from MH2(SiMe3), in the gas", "Reductive elimination of H–X from PH2X, in the gas"], "method": {"program": "The DFT code, in Gaussian basis sets, with all electrons and scalar relativity (X2C).", "structures": "Shapes, conformers and spins were searched with the learned potential OrbMol-v2. The lowest few of each spin were then relaxed in PBE0-D3(BJ), which also gave the harmonic vibrations. That used x2c-TZVPPall on C and H, and the energies' basis on other atoms.", "energies": "Single points on those structures, each with a search for lower electronic states, in x2c-TZVPPall (quadruple zeta from K on) with added diffuse functions, and with no counterpoise correction. Open shells are unrestricted, and so is a singlet where that lowers it. Each species has the spin that is lowest in ωB97M-V, which is the main method. ωB97M(2) is a double hybrid.", "CCSD(T)": "On restricted Hartree–Fock orbitals, in x2c-TZVPPall, plus MP2's change on going to x2c-QZVPPall with added diffuse functions. Hf to Hg instead have cc-pwCVTZ-PP and cc-pwCVQZ-PP, with core potentials. The valence is correlated, with any shells just under it, and the rest is frozen. It isn't extrapolated to a complete basis.", "thermal_terms": "An ideal gas at 1 bar, of rigid rotors with PBE0-D3(BJ)'s unscaled harmonic vibrations. The entropy of modes under about 100 cm⁻¹ is damped by Grimme's formula. Only one conformer counts, so entropies and free energies of floppy molecules are rough. All the methods share these terms, and the spin–orbit shift.", "charges_and_bond_orders": "Intrinsic charges and spin populations come from the DFT code's own form of intrinsic atomic orbitals, and bond orders are Wiberg–Mayer indices in similar orbitals.", "spin_orbit_coupling": "Only degenerate radicals' first-order lowering is counted, from their PBE0 orbitals, or for a free atom from the DFT code's built-in PBE atom."}, "check_against_measurements": "This reaction counts as unchecked, as the check had too few cases like it. On 16 measured enthalpies of reductive elimination (of H2, CH4, SiH4 or a halogen, mostly from groups 13 and 14), ωB97M-V is off by a mean of 11 kJ/mol (3.7%), and passes the marks that were set beforehand.", "check_of_the_search": "Of 139 random reactions that were searched again, with 2.5 times the effort and other random starts, 0 of 263 species and 2 of 32 saddles came out over 4 kJ/mol lower. The largest fall in a barrier was 41 kJ/mol (13%). The reaction enthalpies moved by a mean of 0.1 kJ/mol (0.04%). That leaves out 1 whose repeat hadn't ended.", "products_less_reactants": {"enthalpy_at_298_K_kJ_per_mol": {"ωB97M-V": 249.3, "PBE0-D3(BJ)": 249.4, "r²SCAN-D4": 240.9, "ωB97M(2)": 243.0, "CCSD(T)": 235.3}, "agreement": "The 5 values agree on its sign. They span 14 kJ/mol, or 6% of ωB97M-V's.", "its_parts_kJ_per_mol": {"ωB97M-V electronic energy": 258.4, "spin–orbit shift": 0.0, "PBE0-D3(BJ) zero-point energy": -11.6, "heating to 298 K": 2.6}, "PBE0-D3(BJ)_entropy_at_298_K_J_per_mol_K": 136, "ωB97M-V_Gibbs_energy_at_1_bar_kJ_per_mol": {"298 K": 209, "500 K": 181, "700 K": 154}, "D3(BJ)_dispersion's_part_of_PBE0's_value_kJ_per_mol": 11.0}, "barrier": {"path": "One step, in the reactant's spin, in which a hydrogen moves from the centre to the ligand, which leaves. No other mechanism was searched, and one may be faster. No saddle in the product's spin was searched, nor the crossing to it, so the real rate may be higher or lower by powers of ten.", "no_result": "The learned potential OrbMol-v2 found a saddle point, but neither PBE0-D3(BJ) nor ωB97M-V gave one from it that joins these reactants and products. That doesn't show that there is none."}, "species": [{"species": "PH2(SiMe3)", "name": "(trimethylsilyl)phosphine", "formula": "C3H11PSi", "spin": "singlet", "starts_relaxed": {"by the learned potential": 24, "by DFT, until clearly higher": 1}, "in_PBE0-D3(BJ)": {"bonds_to_the_centre": [{"ligand": "H", "count": 2, "distances_Å": {"P–H": 1.421}, "bond_order": 0.98, "relaxed_force_constant_N_per_m": 329, "ligand's_intrinsic_charge_e": 0.0}, {"ligand": "SiMe3", "count": 1, "distances_Å": {"P–Si": 2.267}, "bond_order": 0.95, "relaxed_force_constant_N_per_m": 181, "ligand's_intrinsic_charge_e": 0.17}], "angles_degrees": {"H–P–H": [93], "H–P–Si": [94]}, "centre's_charge_e": {"intrinsic": -0.18, "Bader": 0.39}, "dipole_moment_D": 1.53, "highest_filled_level_eV": -7.05, "orbital_gap_eV": 6.7, "zero_point_energy_kJ_per_mol": 337.4, "entropy_at_298_K_J_per_mol_K": 391, "strongest_harmonic_infrared_bands_[cm⁻¹,km/mol]": [[864, 285], [1271, 74], [2391, 33], [2400, 43], [3126, 25]], "atoms_Å": "P 0.000 0.000 0.000; H -0.785 1.080 -0.486; H -0.427 0.185 1.343; C 2.548 1.574 -1.472; Si 1.871 1.256 0.246; C 3.088 0.242 1.247; C 1.526 2.880 1.112; H 3.478 2.147 -1.416; H 1.840 2.144 -2.077; H 2.759 0.638 -1.992; H 4.030 0.784 1.367; H 3.306 -0.709 0.756; H 2.697 0.025 2.243; H 0.806 3.479 0.550; H 1.117 2.713 2.110; H 2.445 3.464 1.216"}}, {"species": "PH", "name": "phosphorus monohydride", "formula": "HP", "spin": "triplet", "⟨S²⟩_in_ωB97M-V": 2.004, "spins_tried": ["singlet", "triplet"], "starts_relaxed": {"by the learned potential": 18, "by DFT, until clearly higher": 2}, "in_PBE0-D3(BJ)": {"bonds_to_the_centre": [{"ligand": "H", "count": 1, "distances_Å": {"P–H": 1.427}, "bond_order": 1.0, "relaxed_force_constant_N_per_m": 323, "ligand's_intrinsic_charge_e": 0.02}], "centre's_charge_e": {"intrinsic": -0.02, "Bader": 0.52}, "centre's_intrinsic_spin_population": 2.04, "dipole_moment_D": 0.44, "highest_filled_level_eV": -7.4, "orbital_gap_eV": 4.52, "zero_point_energy_kJ_per_mol": 14.2, "entropy_at_298_K_J_per_mol_K": 196, "strongest_harmonic_infrared_bands_[cm⁻¹,km/mol]": [[2372, 63]], "atoms_Å": "P 0.000 0.000 0.000; H -0.622 0.498 1.184"}}, {"species": "SiHMe3", "name": "trimethylsilane", "formula": "C3H10Si", "smiles": "C[SiH](C)C", "spin": "singlet"}], "run_times": ["search over shapes, conformers and spins, with the learned potential OrbMol-v2, 3 runs (2 to 16 atoms): 14 to 26 s each on 4 vCPUs (AMD EPYC).", "PBE0-D3(BJ) relaxations and vibrations, in the DFT code (16 atoms): 67 s on 8 vCPUs (AMD EPYC).", "single points in four functionals, with PBE0's charges and bond orders, in the DFT code (16 atoms): 65 s on 8 vCPUs (AMD EPYC).", "PBE0-D3(BJ) relaxations and vibrations, in the DFT code, 2 runs (2 to 14 atoms): 7 to 22 s each on 4 vCPUs (AMD EPYC).", "single points in four functionals, with PBE0's charges and bond orders, in the DFT code, 2 runs (2 to 14 atoms): 8 to 44 s each on 4 vCPUs (AMD EPYC).", "CCSD(T) in a triple-zeta basis, and MP2 in a quadruple-zeta one, in the DFT code, 2 runs (14 to 16 atoms): 29 to 69 s each on 16 vCPUs (Intel Xeon).", "CCSD(T) in a triple-zeta basis, and MP2 in a quadruple-zeta one, in the DFT code (2 atoms): 4 s on 4 vCPUs (AMD EPYC).", "search for the saddle point, with the learned potential OrbMol-v2 (16 atoms): 336 s on 4 vCPUs (AMD EPYC).", "PBE0-D3(BJ) saddle search and vibrations, in the DFT code (16 atoms): 481 s on 8 vCPUs (AMD EPYC).", "ωB97M-V saddle search, relaxations and vibrations, in the DFT code (16 atoms): 1,061 s on 8 vCPUs (AMD EPYC)."]}